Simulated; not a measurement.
{"material": "amorphous La₇₄Ti₂₆ oxide", "nominal_atomic_percent": {"La": 28.14, "O": 61.98, "Ti": 9.89}, "how_its_cells_were_made": "The learned potential PET-MAD-S 1.6 cooled 6 melts of about 100 atoms (starting temperature 3500 to 4500 K) at 86 to 230 K/ps, with its pressure corrected to DFT's, to 45% of their starting temperature, and then to 300 K in a few ps. VASP, in r²SCAN+rVV10 without spin, then relaxed each glass's atoms and volume at 0 K. Springs kept the hot anions from pairing. So fast a quench leaves more disorder than a real glass has, and the composition may really crystallise or unmix.", "cell": "Number 3 of 6. One cell's values scatter about the glass's.", "atoms_in_the_cell": {"La": 28, "O": 62, "Ti": 10}, "structure": {"method": "A learned potential's quench, last relaxed in r²SCAN+rVV10 by our DFT code.", "cubic_cell_side_angstrom": 11.518, "positions_angstrom": {"La": [[4.28, 1.38, 9.07], [8.52, 7.12, 1.24], [9.88, 11.17, 0.64], [6.43, 9.44, 10.9], [0.72, 1.37, 3.39], [6.16, 5.26, 10.33], [6.48, 3.33, 6.77], [8.62, 0.64, 8.48], [6.12, 10.39, 6.19], [9.29, 3.3, 11.35], [2.75, 9.8, 4.74], [0.63, 10.93, 7.87], [0.33, 8.15, 2.16], [3.46, 8.9, 8.49], [0.63, 5.78, 10.26], [3.18, 3.63, 1.04], [0.35, 3.39, 7.34], [6.27, 1.22, 0.55], [8.28, 1.09, 3.54], [8.58, 6.66, 5.0], [2.91, 10.78, 0.44], [9.07, 8.46, 8.39], [4.86, 6.95, 3.84], [6.69, 4.07, 2.47], [0.7, 6.93, 5.93], [10.1, 9.87, 4.85], [3.14, 1.48, 5.99], [3.55, 4.98, 7.58]], "O": [[1.49, 3.56, 10.64], [1.59, 9.66, 9.64], [8.92, 3.01, 7.09], [7.01, 6.22, 3.27], [2.49, 2.68, 7.91], [9.73, 4.66, 3.61], [0.66, 10.14, 0.66], [4.12, 8.69, 11.0], [7.84, 4.99, 0.57], [2.19, 0.78, 10.22], [7.88, 3.77, 9.38], [7.66, 10.98, 1.58], [3.75, 1.41, 1.1], [5.9, 1.71, 2.9], [2.48, 11.27, 2.87], [10.37, 2.13, 4.86], [10.47, 10.33, 9.77], [8.31, 2.4, 1.69], [3.65, 11.12, 7.56], [3.69, 5.77, 11.42], [1.56, 3.48, 5.29], [6.54, 8.47, 1.68], [11.24, 1.63, 0.28], [11.02, 7.65, 9.51], [5.89, 5.86, 5.95], [5.04, 11.36, 10.51], [10.12, 8.69, 0.46], [3.02, 5.91, 5.25], [5.28, 9.19, 4.08], [5.11, 3.68, 8.68], [0.7, 8.92, 4.29], [1.35, 5.53, 7.94], [4.14, 4.77, 2.96], [7.72, 3.29, 4.69], [1.8, 8.83, 6.87], [11.28, 1.59, 8.84], [4.31, 3.58, 5.69], [0.66, 6.16, 3.54], [3.11, 7.89, 2.22], [7.86, 6.02, 7.83], [1.25, 0.18, 5.57], [8.4, 1.1, 10.7], [4.8, 8.41, 6.6], [6.33, 1.14, 7.3], [10.17, 5.01, 6.3], [7.41, 10.12, 8.77], [10.85, 5.67, 1.03], [5.05, 10.84, 1.89], [3.14, 2.3, 3.59], [5.49, 3.5, 0.37], [9.57, 7.97, 3.36], [4.5, 0.12, 4.7], [10.43, 4.51, 9.26], [4.98, 6.72, 8.62], [10.35, 11.49, 2.98], [10.18, 7.93, 6.27], [7.43, 8.3, 6.48], [7.58, 10.52, 4.3], [0.93, 3.54, 2.32], [7.48, 7.49, 10.5], [1.49, 7.61, 11.5], [9.9, 10.73, 7.06]], "Ti": [[3.24, 7.42, 0.47], [8.98, 4.59, 8.18], [11.31, 4.91, 2.63], [0.8, 1.9, 10.37], [0.06, 9.11, 10.58], [4.19, 0.88, 2.97], [3.08, 4.23, 4.47], [6.39, 9.91, 2.74], [6.09, 7.15, 7.14], [9.47, 3.6, 5.18]]}}, "density": {"method": "The volume that VASP's r²SCAN+rVV10 gave after the learned potential's quench.", "known_error": "It was 4% from the measured density (root mean square) in 45 oxide glasses and dense films.", "g_per_cm3": 5.82}, "thermal_conductivity": {"method": "Calculated by the harmonic theory of Allen and Feldman, in r²SCAN+rVV10 without spin, by our plane-wave PAW DFT code. That relaxed the cell's atoms again at its volume, to 0.003 eV/Å, and found its force constants by perturbation theory, at 500 eV and Γ. They were interpolated to 4×4×4 wavevectors, with the long-ranged forces of the Born charges. A mode's diffusivity sums its couplings to the others by the heat flux, and we gave that sum's delta function a Gaussian's standard deviation of 0.89 meV, which is four spacings of the lower half of the modes. The modes have Bose–Einstein statistics, and the structure is frozen at every temperature. Anharmonicity, the long free paths of sound waves, any electrons' heat and a film's interfaces are left out.", "known_error": "It usually reads low, and it failed its check on films. For about 55 bulk oxide glasses at room temperature, it gave a median 0.8 of the measured value, and 0.65 to 1.1 for eight in ten. About a quarter of those were measured as diffusivities, which we multiplied by our own heat capacities. For 19 oxide and nitride films the median was 0.8 too, but that range was 0.5 to 1.6, and it predicted the changes between one laboratory's films no better than assuming none. In–Zn and In–Ga–Zn oxides read 0.45 to 0.75, and no oxide of Hf or Zr could be checked. Other temperatures are nearly unchecked, and the cold values can be much lower still, as Si₃N₄'s was at 100 K.", "at_300_k_w_per_m_k": 0.768, "along_x_y_and_z_at_300_k_w_per_m_k": [0.756, 0.802, 0.746], "by_temperature_w_per_m_k": {"100 K": 0.419, "150 K": 0.562, "200 K": 0.659, "250 K": 0.724, "300 K": 0.768, "400 K": 0.821, "500 K": 0.849, "600 K": 0.866}}, "dielectric_response": {"method": "Perturbation theory in r²SCAN+rVV10 by our DFT code, on a shifted 2×2×2 mesh, with the ions' part from the harmonic modes at Γ. One soft mode can dominate that part in a cell.", "known_error": "These weren't themselves checked against measurements. In 356 oxide cells both constants were a median 2% above those of a method in VASP, whose static constant erred by about 25% against measured oxides. That one was 1.6 to 1.8 times too high for five of nine films with much La or Zr, and only 0.4 to 0.6 of the four highest measured constants, those of Nb₂O₅, SrTa₂O₆, LaLuO₃ and a bismuth borate.", "electronic_dielectric_constant": 4.42, "static_dielectric_constant": 25.3, "mean_born_charges_e": {"La": 4.17, "O": -2.56, "Ti": 4.21}}, "notes_on_the_results": {"remarks": ["1 of the 6 melts showed Bragg peaks at first, and ended amorphous only when cooled again, faster."]}, "run_times": ["r²SCAN+rVV10 relaxation, perturbation theory with a field and Allen–Feldman sums in our DFT code (100 atoms): 641 s on 16 vCPUs (AMD EPYC)."]}